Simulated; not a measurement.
{"formula": "Nb2MoB2", "space_group": "P4/mbm", "property": "electric field gradients and quadrupole couplings", "method": {"name": "r²SCAN", "program": "dft", "known_error": "In our tests on 74 crystals, 83 quadrupole couplings of various elements lay typically 10% from the measured ones, and within 25% four times in five, though small ones can be far off."}, "notes": ["The gradients are for atoms at rest. Vzz is the tensor's principal value of largest size. A coupling is the size of eQVzz/h, for the isotope's tabulated quadrupole moment Q (Stone, IAEA, INDC(NDS)-0833, 2021)."], "caution": "Some of these results are doubtful; see the notes after them.", "values": {"sites": {"Nb": {"Vzz_1e21_V_per_m2": 2.25, "asymmetry": 0.8, "isotope": "93Nb", "quadrupole_coupling_size_MHz": 17.4, "highest_NQR_line_MHz": 2.74}, "Mo": {"Vzz_1e21_V_per_m2": 2.82, "asymmetry": 0.0, "isotope": "95Mo", "quadrupole_coupling_size_MHz": 1.5, "highest_NQR_line_MHz": 0.451}, "B": {"Vzz_1e21_V_per_m2": -0.16, "asymmetry": 0.0, "Vzz_axis": "at right angles to c", "isotope": "11B", "quadrupole_coupling_size_MHz": 0.153, "highest_NQR_line_MHz": 0.077}}}, "structure": {"cell": {"a": 6.105, "c": 3.279}, "sites": [["Nb", "4g", 0.179, 0.679, 0], ["Mo", "2b", 0, 0, 0.5], ["B", "4h", 0.3918, 0.8918, 0.5]], "relaxed_in": "r²SCAN", "starting_structure": "a calculated one from the Materials Project"}, "ground_state": {"method": "r²SCAN", "program": "dft", "energy_above_hull_meV_per_atom": 0, "magnetic_order": "none"}, "notes_on_the_results": {"notes": ["Among the atoms of B, Vzz lies along 2 different directions.", "By Löwdin's projections, B's p orbital along the axis of Vzz holds 0.93 electrons, and the two across it 0.87 each on average. These counts move charge from anions to cations, so they compare only between sites with like neighbours, and to about 0.03 electron. In our tests an imbalance of under 0.2 electron followed the gradient poorly.", "At Nb and Mo, a coarser mesh of k-points may change the gradient by up to a quarter, or by 0.04 × 10²¹ V/m² where it is small."]}, "run_times": {"this_property": ["r²SCAN single point with electric field gradients (10 atoms, 3,136 k-points): 10 s on 16 vCPUs (AMD EPYC).", "r²SCAN single point with electric field gradients (10 atoms, 1,536 k-points): 16 s on 4 vCPUs (AMD EPYC).", "r²SCAN single point (10 atoms, 704 k-points): 17 s on 4 vCPUs (AMD EPYC).", "Together these used 4.9 vCPU-minutes."]}}